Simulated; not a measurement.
{"formula": "La2(HPO3)3·H2O", "space_group": "C2/c", "property": "orbital make-up of the electronic states", "method": {"name": "r²SCAN, with Löwdin's projections of the states", "program": "our DFT code", "known_error": "In our tests on 61 crystals, our DFT code and VASP agreed within 0.05 eV on a centre and 1 point on a share nine times in ten, but another choice of orbitals often changes a share by 10 to 60% of itself, and typically moves a centre by 0.1 eV, or by 0.3 for an early metal's d and 0.7 for a metal's p."}, "notes": ["Our DFT code projects the states on free atoms' orbitals, made orthogonal by Löwdin's method, and our own script averages over energy, so counts and shares are approximate.", "A shell's centre is the mean energy of the middle 80% of its filled states, over all its element's atoms, and its marks are the means around their 10% and 90% points. Its count includes its share of the bonds, so a formally empty shell has one too.", "What a shell has below the lowest energy that is counted, as in the 2s bands of N, O and F, is left out, so its count can be short.", "Energies are from the valence-band top, and states are counted down to −12 eV. A shell may have gaps between its marks, so its centre is a mean and needn't be a level. Weight in a distant band can pull a mark far out, and the centre too.", "The shares of the highest filled and the lowest empty state are means over any states that are degenerate with them. Those within 0.3 eV can differ, since a flatter band nearby can outweigh that state.", "The rest of the states lies in shells that aren't named, such as most elements' outer s, or in no orbital, as between the atoms. Most metals' empty p shells aren't projected on, so their neighbours' counts and shares take in part of that weight.", "The d shell of La is wide enough to take in part of the neighbours' states, so its weight in the filled states can be too high.", "The f shell of La is empty in the free atom, so its count is mixed in from other states, and its weight in the filled states depends much on the projection.", "r²SCAN puts the empty f levels of La too low, so their share of the lowest empty states can be too high.", "The remaining notes are on the crystal's structure and ground state.", "The gap in r²SCAN is typically 20 to 30% too narrow, by our tests."], "structure": {"cell": {"a": 20.881, "b": 6.711, "c": 14.147, "beta": 101.34}, "sites": [["La", "8f", 0.1132, 0.1162, 0.1555], ["La", "8f", 0.2167, 0.0003, 0.9159], ["H", "8f", 0.0035, 0.4036, 0.176], ["H", "8f", 0.0327, 0.2674, 0.862], ["H", "8f", 0.0609, 0.4435, 0.6731], ["H", "8f", 0.092, 0.4121, 0.4642], ["H", "8f", 0.1719, 0.3658, 0.7579], ["P", "8f", 0.0598, 0.0775, 0.8822], ["P", "8f", 0.1331, 0.3695, 0.5529], ["P", "8f", 0.216, 0.4932, 0.8149], ["O", "8f", 0.0049, 0.0702, 0.3772], ["O", "8f", 0.05, 0.4236, 0.1953], ["O", "8f", 0.0944, 0.2538, 0.6146], ["O", "8f", 0.1036, 0.0397, 0.8083], ["O", "8f", 0.1072, 0.0898, 0.9798], ["O", "8f", 0.1607, 0.432, 0.0976], ["O", "8f", 0.1806, 0.311, 0.3215], ["O", "8f", 0.1921, 0.2527, 0.5322], ["O", "8f", 0.2244, 0.0177, 0.7331], ["O", "8f", 0.2361, 0.3806, 0.912]], "relaxed_in": "r²SCAN", "starting_structure": "a calculated one from the Materials Project"}, "values": {"filled_shells": {"La 5d": {"electrons_per_atom": 1.0, "centre_eV": -3.08, "lower_mark_eV": -5.8, "upper_mark_eV": -0.9}, "La 4f": {"electrons_per_atom": 0.2, "centre_eV": -2.02, "lower_mark_eV": -4.9, "upper_mark_eV": -0.5}, "H 1s": {"electrons_per_atom": 0.8, "centre_eV": -4.3, "lower_mark_eV": -7.8, "upper_mark_eV": -0.6}, "P 3p": {"electrons_per_atom": 1.4, "centre_eV": -4.84, "lower_mark_eV": -7.0, "upper_mark_eV": -3.1}, "O 2p": {"electrons_per_atom": 4.9, "centre_eV": -2.34, "lower_mark_eV": -5.6, "upper_mark_eV": -0.5}}, "shares_within_0.3_eV_of_the_valence_band_top_percent": {"O 2p": 90, "H 1s": 5, "La 5d": 1, "La 4f": 1, "P 3p": 1, "the rest": 3}, "shares_within_0.3_eV_of_the_conduction_band_bottom_percent": {"La 4f": 96, "La 5d": 2, "O 2p": 1, "the rest": 1}, "shares_of_the_highest_filled_state_percent": {"O 2p": 94, "H 1s": 2, "La 5d": 1, "P 3p": 1, "La 4f": 1, "the rest": 2}, "shares_of_the_lowest_empty_state_percent": {"La 4f": 92, "La 5d": 5, "the rest": 2}}, "ground_state": {"method": "r²SCAN", "program": "our DFT code", "energy_above_hull_meV_per_atom": 31, "magnetic_order": "none"}, "run_times": {"this_property": ["Our DFT code, r²SCAN single point with density of states (80 atoms, 48 k-points, 324-point k-mesh for the density of states): 8.4 min on 16 vCPUs (AMD EPYC)."]}}